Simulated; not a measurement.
{"formula": "Ba(SCN)Cl·H2O", "space_group": "Pnma", "property": "Raman spectrum", "method": {"name": "harmonic modes at Γ, from force constants by displacements in r²SCAN+rVV10, and Born charges and Raman tensors by perturbation theory in r²SCAN, with Placzek's formula for a powder's areas at 532 nm and 300 K, off resonance", "program": "The DFT code, with our own scripts for the modes, their symmetries and their areas", "known_error": "In our tests on 40 insulators, half of 110 measured Raman lines were met within 1.4%, and nine in ten within 7%; the line of largest area was the one that is measured strongest in 8 of 10 crystals (whose spectra we took from memory), and no efficiency was set against a measured one."}, "notes": ["Strongest means of largest area. Widths aren't calculated, and a narrow line may stand taller.", "Only a few kinds of bond are examined in naming a mode's motion, so it may also stretch others.", "The remaining notes are on the crystal's structure and ground state.", "The gap in r²SCAN+rVV10 is typically 20 to 30% too narrow, by our tests."], "caution": "Some of these results are doubtful; see the notes after them.", "values": {"lines_allowed_by_symmetry": 48, "strongest_line_cm-1": 2119, "strongest_line_percent_of_area": 14, "strongest_line_efficiency_1e-9_per_cm_per_sr": 120, "total_efficiency_1e-9_per_cm_per_sr": 870, "lines": [{"frequency_cm-1": 40, "symmetry": "Ag", "area_percent_of_strongest": null, "kinetic_energy_and_motion": "Ba 40%, O 23%, S 15%"}, {"frequency_cm-1": 48, "symmetry": "B1g", "area_percent_of_strongest": null, "kinetic_energy_and_motion": "Ba 56%, S 20%"}, {"frequency_cm-1": 54, "symmetry": "B2g", "area_percent_of_strongest": 3, "kinetic_energy_and_motion": "Ba 64%"}, {"frequency_cm-1": 63, "symmetry": "B3g", "area_percent_of_strongest": "<1", "kinetic_energy_and_motion": "Ba 85%"}, {"frequency_cm-1": 64, "symmetry": "B2g", "area_percent_of_strongest": "<1", "kinetic_energy_and_motion": "Ba 55%, S 22%"}, {"frequency_cm-1": 69, "symmetry": "Ag", "area_percent_of_strongest": 24, "kinetic_energy_and_motion": "O 57%, Ba 27%"}, {"frequency_cm-1": 90, "symmetry": "Ag", "area_percent_of_strongest": "<1", "kinetic_energy_and_motion": "Ba 64%"}, {"frequency_cm-1": 93, "symmetry": "B1g", "area_percent_of_strongest": 46, "kinetic_energy_and_motion": "S 40%, Ba 33%"}, {"frequency_cm-1": 102, "symmetry": "B3g", "area_percent_of_strongest": 2, "kinetic_energy_and_motion": "S 62%, O 27%"}, {"frequency_cm-1": 104, "symmetry": "Ag", "area_percent_of_strongest": 27, "kinetic_energy_and_motion": "S 58%, Ba 26%; shifts SCN groups"}, {"frequency_cm-1": 108, "symmetry": "B2g", "area_percent_of_strongest": 1, "kinetic_energy_and_motion": "S 30%, Ba 30%, N 21%; shifts SCN groups"}, {"frequency_cm-1": 109, "symmetry": "Ag", "area_percent_of_strongest": 39, "kinetic_energy_and_motion": "S 55%, N 16%"}, {"frequency_cm-1": 120, "symmetry": "B2g", "area_percent_of_strongest": 51, "kinetic_energy_and_motion": "S 48%, O 24%"}, {"frequency_cm-1": 135, "symmetry": "B3g", "area_percent_of_strongest": 3, "kinetic_energy_and_motion": "Cl 53%, O 15%"}, {"frequency_cm-1": 143, "symmetry": "B2g", "area_percent_of_strongest": "<1", "kinetic_energy_and_motion": "Cl 42%, O 23%"}, {"frequency_cm-1": 144, "symmetry": "Ag", "area_percent_of_strongest": 2, "kinetic_energy_and_motion": "Cl 79%"}, {"frequency_cm-1": 145, "symmetry": "B1g", "area_percent_of_strongest": 27, "kinetic_energy_and_motion": "Cl 81%"}, {"frequency_cm-1": 147, "symmetry": "B2g", "area_percent_of_strongest": "<1", "kinetic_energy_and_motion": "Cl 45%, Ba 24%"}, {"frequency_cm-1": 148, "symmetry": "Ag", "area_percent_of_strongest": 18, "kinetic_energy_and_motion": "N 37%, Cl 34%"}, {"frequency_cm-1": 155, "symmetry": "B2g", "area_percent_of_strongest": 59, "kinetic_energy_and_motion": "O 37%, Cl 29%, N 23%"}, {"frequency_cm-1": 157, "symmetry": "B3g", "area_percent_of_strongest": 3, "kinetic_energy_and_motion": "Cl 43%, O 19%"}, {"frequency_cm-1": 165, "symmetry": "B1g", "area_percent_of_strongest": 76, "kinetic_energy_and_motion": "O 30%, N 24%, S 21%"}, {"frequency_cm-1": 181, "symmetry": "Ag", "area_percent_of_strongest": 7, "kinetic_energy_and_motion": "Cl 73%, N 16%"}, {"frequency_cm-1": 183, "symmetry": "B2g", "area_percent_of_strongest": 3, "kinetic_energy_and_motion": "Cl 65%, N 19%"}, {"frequency_cm-1": 203, "symmetry": "B1g", "area_percent_of_strongest": 23, "kinetic_energy_and_motion": "N 35%, O 32%, C 15%"}, {"frequency_cm-1": 211, "symmetry": "B3g", "area_percent_of_strongest": 9, "kinetic_energy_and_motion": "N 53%, O 20%; turns SCN groups"}, {"frequency_cm-1": 262, "symmetry": "B2g", "area_percent_of_strongest": 2, "kinetic_energy_and_motion": "O 77%; shifts H₂O groups"}, {"frequency_cm-1": 271, "symmetry": "Ag", "area_percent_of_strongest": 2, "kinetic_energy_and_motion": "O 78%; shifts H₂O groups"}, {"frequency_cm-1": 291, "symmetry": "B1g", "area_percent_of_strongest": 7, "kinetic_energy_and_motion": "H 95%; turns H₂O groups"}, {"frequency_cm-1": 404, "symmetry": "Ag", "area_percent_of_strongest": 7, "kinetic_energy_and_motion": "H 94%; turns H₂O groups"}, {"frequency_cm-1": 411, "symmetry": "B1g", "area_percent_of_strongest": "<1", "kinetic_energy_and_motion": "H 91%; turns H₂O groups"}, {"frequency_cm-1": 412, "symmetry": "B3g", "area_percent_of_strongest": 3, "kinetic_energy_and_motion": "H 86%; turns H₂O groups"}, {"frequency_cm-1": 442, "symmetry": "B3g", "area_percent_of_strongest": 11, "kinetic_energy_and_motion": "H 67%, C 25%; turns H₂O groups"}, {"frequency_cm-1": 475, "symmetry": "B2g", "area_percent_of_strongest": 1, "kinetic_energy_and_motion": "C 68%, N 22%; bends SCN groups"}, {"frequency_cm-1": 481, "symmetry": "Ag", "area_percent_of_strongest": 2, "kinetic_energy_and_motion": "C 72%, N 21%; bends SCN groups"}, {"frequency_cm-1": 491, "symmetry": "B1g", "area_percent_of_strongest": "<1", "kinetic_energy_and_motion": "C 71%, N 23%; bends SCN groups"}, {"frequency_cm-1": 519, "symmetry": "B3g", "area_percent_of_strongest": "<1", "kinetic_energy_and_motion": "C 46%, H 35%, N 15%; bends SCN groups"}, {"frequency_cm-1": 627, "symmetry": "B2g", "area_percent_of_strongest": 7, "kinetic_energy_and_motion": "H 89%; turns H₂O groups"}, {"frequency_cm-1": 795, "symmetry": "Ag", "area_percent_of_strongest": 27, "kinetic_energy_and_motion": "S 43%, N 38%, C 19%; stretches C–S"}, {"frequency_cm-1": 796, "symmetry": "B2g", "area_percent_of_strongest": "<1", "kinetic_energy_and_motion": "S 43%, N 38%, C 19%; stretches C–S"}, {"frequency_cm-1": 1629, "symmetry": "Ag", "area_percent_of_strongest": 3, "kinetic_energy_and_motion": "H 92%; bends H₂O groups"}, {"frequency_cm-1": 1643, "symmetry": "B2g", "area_percent_of_strongest": "<1", "kinetic_energy_and_motion": "H 93%; bends H₂O groups"}, {"frequency_cm-1": 2119, "symmetry": "Ag", "area_percent_of_strongest": 100, "kinetic_energy_and_motion": "C 61%, N 39%; stretches C–N"}, {"frequency_cm-1": 2126, "symmetry": "B2g", "area_percent_of_strongest": 23, "kinetic_energy_and_motion": "C 61%, N 39%; stretches C–N"}, {"frequency_cm-1": 3599, "symmetry": "Ag", "area_percent_of_strongest": 62, "kinetic_energy_and_motion": "H 96%; stretches O–H symmetrically"}, {"frequency_cm-1": 3617, "symmetry": "B2g", "area_percent_of_strongest": "<1", "kinetic_energy_and_motion": "H 96%; stretches O–H symmetrically"}, {"frequency_cm-1": 3639, "symmetry": "B1g", "area_percent_of_strongest": "<1", "kinetic_energy_and_motion": "H 93%; stretches O–H antisymmetrically"}, {"frequency_cm-1": 3639, "symmetry": "B3g", "area_percent_of_strongest": 38, "kinetic_energy_and_motion": "H 93%; stretches O–H antisymmetrically"}], "optical_modes_by_where_symmetry_allows_them": {"Raman": "15Ag + 9B1g + 15B2g + 9B3g", "infrared": "14B1u + 8B2u + 14B3u", "neither Raman nor infrared": "9Au"}, "mean_electronic_permittivity": 3.0}, "structure": {"cell": {"a": 5.849, "b": 4.732, "c": 19.899}, "sites": [["Ba", "4c", 0.2392, 0.25, 0.0834], ["C", "4c", 0.1847, 0.25, 0.8528], ["O", "4c", 0.1654, 0.25, 0.2174], ["N", "4c", -0.0083, 0.25, 0.869], ["H", "8d", 0.1122, 0.0882, 0.2431], ["S", "4c", 0.4529, 0.25, 0.8298], ["Cl", "4c", 0.2389, 0.25, 0.4774]], "relaxed_in": "r²SCAN+rVV10", "starting_structure": "a calculated one from the Materials Project"}, "ground_state": {"method": "r²SCAN+rVV10", "program": "dft", "energy_above_hull_meV_per_atom": 105, "magnetic_order": "none"}, "notes_on_the_results": {"notes": ["Its lines under 50 cm⁻¹ aren't counted among the strongest, in the shares or in the efficiencies. They lie close to the laser's own line, and their areas go nearly as the inverse square of an unsure frequency. As calculated, and in percent of the strongest line above 50 cm⁻¹, those areas are 10 at 40 and 4 at 48 cm⁻¹.", "The line at 165 cm⁻¹ is 76% as strong as the strongest, so the calculation's error could make them change places.", "In the vibration at 2119 cm⁻¹, with the largest move of an atom taken as 0.1 Å, the first-order changes of length include +0.17 Å for C–N (1.17 Å long), −0.10 Å for C–S (1.63 Å long) and −0.04 Å for Ba–N (2.88 Å long).", "A separate calculation of its harmonic spectrum, by frozen waves, found no imaginary mode at its own wavevectors."]}, "run_times": {"this_property": ["r²SCAN+rVV10 finite-difference Γ-point phonons with their ground state (32 atoms, 16 k-points): 3.3 min on 16 vCPUs (Intel Xeon).", "r²SCAN DFPT permittivity and Born charges with their ground state (32 atoms, 16 k-points, further k-points of its own for the field's response): 23 s on 16 vCPUs (AMD EPYC).", "r²SCAN DFPT Raman tensors and χ⁽²⁾ with their ground state (32 atoms, 12 k-points, further k-points of its own for the field's response): 39 s on 16 vCPUs (AMD EPYC).", "Together these used 69 vCPU-minutes."]}}